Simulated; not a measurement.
{"material": "monolayer BiOI on TiN(100)", "family": "contacts to monolayer semiconductors", "design": {"channel": "BiOI", "contact": "TiN", "face": null}, "system": "monolayer BiOI on TiN(100)", "channel": "BiOI", "contact": "TiN", "contact_structure": "rock salt", "contact_face": "(100)", "method": "One unstrained sheet on a slab of the contact, relaxed in r²SCAN+rVV10 by our DFT code, with 0.1 eV of Gaussian smearing, from a structure that the learned potential PET-MAD had chosen and relaxed. The Fermi level and the electrostatic potential are from r²SCAN+rVV10 single points in our DFT code. The work of separation is from r²SCAN+rVV10 single points on the whole and its two parts, in our DFT code. The free sheet's HSE06 band edges, from our DFT code, with spin–orbit shifts from HSE06 runs with and without the coupling in our DFT code, are placed by the electrostatic potential at the sheet's innermost atoms. The values are the cells' weighted mean. The check against measurements used spin–orbit shifts from r²SCAN+rVV10 in VASP, and wasn't repeated with the shifts that are used here.", "check_against_measurements": {"summary": "Against published spectra of 18 monolayers on clean conductors (such as those of Bruix et al.), hole barriers were 0.20 eV off (root mean square, and 0.64 at worst), and the change from one channel to another 0.13 eV off, while three monolayer transistors' electron barriers (Xing et al. and Liu et al.) were 0.16 to 0.63 eV under the calculated ones. The change from one contact to another is much less sure: in those spectra it was 0.23 eV off, no better than predicting no change (0.20), and in devices, mostly of thicker flakes that were calculated as one sheet, it was 0.34 eV off against 0.42, a gain that rests on one laboratory's series, with only 5 of 14 large calculated changes measured at half their size or more. One more measured contact gave no result, as its relaxation didn't settle. A later comparison, with one spectrum each of MoSSe, WSSe, PtTe₂, phosphorene, arsenene and PbI₂ (such as that of Sakano et al.), was worse: their hole barriers were 0.38 eV off (0.73 for phosphorene), and a change of channel 0.41 eV, against 0.73 for predicting none. Beyond those, only the dichalcogenides of Mo and W, PtSe₂, InSe and GaSe were compared. The other properties, the metallic compounds and most of the other contacts weren't.", "properties": {"electron barrier": {"bar": "missed, with an error of 0.23 eV in a change of contact in spectra, against 0.20 for predicting no change, though it met the bar in devices and, over all the spectra, for a change of channel", "least_change_taken_as_resolved": "0.45 eV"}, "hole barrier": {"bar": "missed, with an error of 0.23 eV in a change of contact in spectra, against 0.20 for predicting no change, though it met the bar in devices and, over all the spectra, for a change of channel", "least_change_taken_as_resolved": "0.45 eV"}}, "failed": {"a barrier's change between two contacts, against spectra": "an error in a change of 0.23 eV, against a bar of 0.40 and 0.20 for predicting no change, though it beat that against devices"}}, "limits": "This is an ideal, clean and static contact to an undoped sheet, unlike a metal that is evaporated straight onto one. The free sheet's edges are moved rigidly, which leaves out the contact's screening of the gap and the mixing of their states. Barriers read from transistors can be far lower. Only pure Fe, Co and Ni have spin, and no charge density wave is looked for, though a contact's free top layer can relax into one. The sheet can shift one thin slab's work function by up to about 0.3 eV.", "caution": "Some of these results are doubtful; see the notes after them.", "definitions": "The electron barrier is the sheet's conduction edge less the Fermi level, and the hole barrier the Fermi level less its valence edge. The spacing is between the two facing planes of atoms. The work of separation parts the two without letting either relax.", "free_sheet": {"structure": "matlockite type", "lattice_A": [3.984, 3.984], "ionisation_energy_eV": 6.767, "electron_affinity_eV": 4.824}, "values": {"electron_barrier_eV": -0.886, "hole_barrier_eV": 2.829, "work_function_of_slab_underside_eV": 2.836, "vacuum_level_change_on_adding_sheet_eV": 1.135, "rigid_work_of_separation_J_per_m2": 0.533, "spacing_between_outer_planes_A": 3.215}, "cells": [{"contact_thickness": "5 planes", "contact_strains": [-0.0059, -0.0059], "area_A2": 79.38, "weight": 0.5, "values": {"electron_barrier_eV": -0.883, "hole_barrier_eV": 2.826, "work_function_of_slab_underside_eV": 2.831, "vacuum_level_change_on_adding_sheet_eV": 1.148, "rigid_work_of_separation_J_per_m2": 0.543, "spacing_between_outer_planes_A": 3.192}, "largest_force_eV_per_A": 0.009, "structure_from_learned_potential": {"cell_A": [[3.984, 7.969, 0.0], [-7.969, 3.984, 0.0], [0.0, 0.0, 32.039]], "symbols": ["Bi", "I", "Bi", "O", "O", "I", "Bi", "I", "Bi", "O", "O", "I", "Bi", "I", "Bi", "O", "O", "I", "Bi", "I", "Bi", "O", "O", "I", "Bi", "I", "Bi", "O", "O", "I", "Ti", "Ti", "Ti", "Ti", "Ti", "Ti", "Ti", "Ti", "Ti", "N", "N", "N", "N", "N", "N", "N", "N", "N", "Ti", "Ti", "Ti", "Ti", "Ti", "Ti", "Ti", "Ti", "Ti", "N", "N", "N", "N", "N", "N", "N", "N", "N", "Ti", "Ti", "Ti", "Ti", "Ti", "Ti", "Ti", "Ti", "Ti", "N", "N", "N", "N", "N", "N", "N", "N", "N", "Ti", "Ti", "Ti", "Ti", "Ti", "Ti", "Ti", "Ti", "Ti", "N", "N", "N", "N", "N", "N", "N", "N", "N", "Ti", "Ti", "Ti", "Ti", "Ti", "Ti", "Ti", "Ti", "Ti", "N", "N", "N", "N", "N", "N", "N", "N", "N"], "positions_A": [[-4.516, 10.046, 23.176], [-2.53, 12.031, 25.036], [-2.525, 12.042, 20.752], [-4.524, 12.03, 21.934], [-2.533, 10.04, 21.925], [-4.576, 9.981, 18.754], [-4.522, 14.03, 23.177], [-2.526, 16.015, 25.036], [-2.535, 16.025, 20.752], [-4.514, 16.026, 21.933], [-2.52, 14.021, 21.931], [-4.51, 14.038, 18.818], [-0.542, 6.06, 23.176], [1.456, 8.052, 25.036], [1.46, 8.046, 20.751], [-0.538, 8.053, 21.924], [1.454, 6.06, 21.922], [-0.491, 6.127, 18.723], [-0.536, 10.041, 23.175], [1.46, 12.033, 25.037], [1.449, 12.033, 20.751], [-0.536, 12.034, 21.923], [1.452, 10.048, 21.933], [-0.601, 10.077, 18.75], [-0.536, 14.036, 23.176], [1.456, 16.017, 25.039], [1.455, 16.024, 20.743], [-0.536, 16.014, 21.927], [1.461, 14.026, 21.923], [-0.469, 13.96, 18.731], [-2.655, 7.967, 15.453], [-0.002, 6.631, 15.504], [2.66, 5.32, 15.488], [-3.993, 5.316, 15.498], [-1.328, 3.983, 15.461], [1.328, 2.656, 15.463], [-5.303, 2.653, 15.493], [-2.658, 1.325, 15.461], [0.002, -0.002, 15.462], [-5.984, 4.647, 15.619], [-3.31, 3.325, 15.612], [-0.666, 1.991, 15.561], [-3.306, 9.96, 15.589], [-0.665, 8.622, 15.598], [1.992, 7.313, 15.616], [-4.648, 7.32, 15.59], [-2.003, 5.977, 15.596], [0.669, 4.639, 15.614], [-3.32, 9.961, 13.45], [-0.664, 8.633, 13.45], [1.992, 7.305, 13.45], [-4.648, 7.305, 13.45], [-1.992, 5.977, 13.45], [0.664, 4.648, 13.45], [-5.977, 4.648, 13.45], [-3.32, 3.32, 13.45], [-0.664, 1.992, 13.45], [1.328, 2.656, 13.447], [-3.984, 5.313, 13.447], [-1.328, 3.984, 13.447], [0.0, 0.0, 13.447], [-5.313, 2.656, 13.447], [-2.656, 1.328, 13.447], [2.656, 5.313, 13.447], [-2.656, 7.969, 13.447], [0.0, 6.641, 13.447], [0.0, 0.0, 11.324], [-5.313, 2.656, 11.324], [-2.656, 1.328, 11.324], [2.656, 5.313, 11.324], [-2.656, 7.969, 11.324], [0.0, 6.641, 11.324], [1.328, 2.656, 11.324], [-3.984, 5.313, 11.324], [-1.328, 3.984, 11.324], [0.664, 4.648, 11.319], [-4.648, 7.305, 11.319], [-1.992, 5.977, 11.319], [-0.664, 1.992, 11.319], [-5.977, 4.648, 11.319], [-3.32, 3.32, 11.319], [1.992, 7.305, 11.319], [-3.32, 9.961, 11.319], [-0.664, 8.633, 11.319], [-0.664, 1.992, 9.2], [-5.977, 4.648, 9.2], [-3.32, 3.32, 9.2], [1.992, 7.305, 9.2], [-3.32, 9.961, 9.2], [-0.664, 8.633, 9.2], [0.664, 4.648, 9.2], [-4.648, 7.305, 9.2], [-1.992, 5.977, 9.2], [0.0, 6.641, 9.194], [2.656, 5.313, 9.194], [-2.656, 7.969, 9.194], [-1.328, 3.984, 9.194], [1.328, 2.656, 9.194], [-3.984, 5.313, 9.194], [-2.656, 1.328, 9.194], [0.0, 0.0, 9.194], [-5.313, 2.656, 9.194], [-1.328, 3.984, 7.192], [1.328, 2.656, 7.192], [-3.984, 5.313, 7.192], [-2.656, 1.328, 7.192], [0.0, 0.0, 7.192], [-5.313, 2.656, 7.192], [0.0, 6.641, 7.192], [2.656, 5.313, 7.192], [-2.656, 7.969, 7.192], [-0.664, 8.633, 7.0], [1.992, 7.305, 7.0], [-3.32, 9.961, 7.0], [-1.992, 5.977, 7.0], [0.664, 4.648, 7.0], [-4.648, 7.305, 7.0], [-3.32, 3.32, 7.0], [-0.664, 1.992, 7.0], [-5.977, 4.648, 7.0]]}, "structure_after_dft": {"cell_A": [[3.984, 7.969, 0.0], [-7.969, 3.984, 0.0], [0.0, 0.0, 32.039]], "symbols": ["Bi", "I", "Bi", "O", "O", "I", "Bi", "I", "Bi", "O", "O", "I", "Bi", "I", "Bi", "O", "O", "I", "Bi", "I", "Bi", "O", "O", "I", "Bi", "I", "Bi", "O", "O", "I", "Ti", "Ti", "Ti", "Ti", "Ti", "Ti", "Ti", "Ti", "Ti", "N", "N", "N", "N", "N", "N", "N", "N", "N", "Ti", "Ti", "Ti", "Ti", "Ti", "Ti", "Ti", "Ti", "Ti", "N", "N", "N", "N", "N", "N", "N", "N", "N", "Ti", "Ti", "Ti", "Ti", "Ti", "Ti", "Ti", "Ti", "Ti", "N", "N", "N", "N", "N", "N", "N", "N", "N", "Ti", "Ti", "Ti", "Ti", "Ti", "Ti", "Ti", "Ti", "Ti", "N", "N", "N", "N", "N", "N", "N", "N", "N", "Ti", "Ti", "Ti", "Ti", "Ti", "Ti", "Ti", "Ti", "Ti", "N", "N", "N", "N", "N", "N", "N", "N", "N"], "positions_A": [[-4.519, 10.042, 23.098], [-2.536, 12.032, 24.933], [-2.524, 12.037, 20.672], [-4.529, 12.025, 21.864], [-2.538, 10.037, 21.859], [-4.576, 9.995, 18.741], [-4.526, 14.023, 23.095], [-2.533, 16.014, 24.933], [-2.538, 16.023, 20.673], [-4.521, 16.026, 21.863], [-2.524, 14.02, 21.864], [-4.514, 14.036, 18.811], [-0.547, 6.053, 23.099], [1.452, 8.051, 24.934], [1.456, 8.037, 20.671], [-0.543, 8.051, 21.857], [1.45, 6.057, 21.858], [-0.503, 6.11, 18.724], [-0.538, 10.034, 23.098], [1.455, 12.031, 24.934], [1.442, 12.028, 20.672], [-0.541, 12.03, 21.858], [1.444, 10.043, 21.864], [-0.594, 10.071, 18.732], [-0.542, 14.031, 23.099], [1.451, 16.016, 24.939], [1.453, 16.019, 20.668], [-0.54, 16.011, 21.859], [1.456, 14.024, 21.857], [-0.492, 13.968, 18.731], [-2.656, 7.969, 15.48], [-0.004, 6.631, 15.52], [2.662, 5.322, 15.511], [-3.993, 5.32, 15.516], [-1.329, 3.983, 15.487], [1.326, 2.657, 15.489], [-5.302, 2.654, 15.514], [-2.657, 1.326, 15.487], [0.002, -0.001, 15.488], [-5.983, 4.648, 15.633], [-3.312, 3.322, 15.625], [-0.666, 1.991, 15.578], [-3.309, 9.96, 15.601], [-0.665, 8.624, 15.606], [1.992, 7.312, 15.63], [-4.649, 7.317, 15.603], [-2.002, 5.977, 15.607], [0.665, 4.64, 15.628], [-3.32, 9.961, 13.478], [-0.664, 8.633, 13.478], [1.992, 7.305, 13.478], [-4.648, 7.305, 13.478], [-1.992, 5.977, 13.478], [0.664, 4.648, 13.478], [-5.977, 4.648, 13.478], [-3.32, 3.32, 13.478], [-0.664, 1.992, 13.478], [1.328, 2.656, 13.475], [-3.984, 5.313, 13.475], [-1.328, 3.984, 13.475], [0.0, 0.0, 13.475], [-5.313, 2.656, 13.475], [-2.656, 1.328, 13.475], [2.656, 5.313, 13.475], [-2.656, 7.969, 13.475], [0.0, 6.641, 13.475], [0.0, 0.0, 11.35], [-5.313, 2.656, 11.35], [-2.656, 1.328, 11.35], [2.656, 5.313, 11.35], [-2.656, 7.969, 11.35], [0.0, 6.641, 11.35], [1.328, 2.656, 11.35], [-3.984, 5.313, 11.35], [-1.328, 3.984, 11.35], [0.664, 4.648, 11.356], [-4.648, 7.305, 11.356], [-1.992, 5.977, 11.356], [-0.664, 1.992, 11.356], [-5.977, 4.648, 11.356], [-3.32, 3.32, 11.356], [1.992, 7.305, 11.356], [-3.32, 9.961, 11.356], [-0.664, 8.633, 11.356], [-0.664, 1.992, 9.238], [-5.977, 4.648, 9.238], [-3.32, 3.32, 9.238], [1.992, 7.305, 9.238], [-3.32, 9.961, 9.238], [-0.664, 8.633, 9.238], [0.664, 4.648, 9.238], [-4.648, 7.305, 9.238], [-1.992, 5.977, 9.238], [0.0, 6.641, 9.239], [2.656, 5.313, 9.239], [-2.656, 7.969, 9.239], [-1.328, 3.984, 9.239], [1.328, 2.656, 9.239], [-3.984, 5.313, 9.239], [-2.656, 1.328, 9.239], [0.0, 0.0, 9.239], [-5.313, 2.656, 9.239], [-1.328, 3.984, 7.235], [1.328, 2.656, 7.235], [-3.984, 5.313, 7.235], [-2.656, 1.328, 7.235], [0.0, 0.0, 7.235], [-5.313, 2.656, 7.235], [0.0, 6.641, 7.235], [2.656, 5.313, 7.235], [-2.656, 7.969, 7.235], [-0.664, 8.633, 7.059], [1.992, 7.305, 7.059], [-3.32, 9.961, 7.059], [-1.992, 5.977, 7.059], [0.664, 4.648, 7.059], [-4.648, 7.305, 7.059], [-3.32, 3.32, 7.059], [-0.664, 1.992, 7.059], [-5.977, 4.648, 7.059]]}}, {"contact_thickness": "6 planes", "contact_strains": [-0.0059, -0.0059], "area_A2": 79.38, "weight": 0.5, "values": {"electron_barrier_eV": -0.889, "hole_barrier_eV": 2.832, "work_function_of_slab_underside_eV": 2.84, "vacuum_level_change_on_adding_sheet_eV": 1.122, "rigid_work_of_separation_J_per_m2": 0.522, "spacing_between_outer_planes_A": 3.237}, "largest_force_eV_per_A": 0.013, "structure_from_learned_potential": {"cell_A": [[3.984, 7.969, 0.0], [-7.969, 3.984, 0.0], [0.0, 0.0, 34.181]], "symbols": ["Bi", "I", "Bi", "O", "O", "I", "Bi", "I", "Bi", "O", "O", "I", "Bi", "I", "Bi", "O", "O", "I", "Bi", "I", "Bi", "O", "O", "I", "Bi", "I", "Bi", "O", "O", "I", "Ti", "Ti", "Ti", "Ti", "Ti", "Ti", "Ti", "Ti", "Ti", "N", "N", "N", "N", "N", "N", "N", "N", "N", "Ti", "Ti", "Ti", "Ti", "Ti", "Ti", "Ti", "Ti", "Ti", "N", "N", "N", "N", "N", "N", "N", "N", "N", "Ti", "Ti", "Ti", "Ti", "Ti", "Ti", "Ti", "Ti", "Ti", "N", "N", "N", "N", "N", "N", "N", "N", "N", "Ti", "Ti", "Ti", "Ti", "Ti", "Ti", "Ti", "Ti", "Ti", "N", "N", "N", "N", "N", "N", "N", "N", "N", "Ti", "Ti", "Ti", "Ti", "Ti", "Ti", "Ti", "Ti", "Ti", "N", "N", "N", "N", "N", "N", "N", "N", "N", "Ti", "Ti", "Ti", "Ti", "Ti", "Ti", "Ti", "Ti", "Ti", "N", "N", "N", "N", "N", "N", "N", "N", "N"], "positions_A": [[-4.513, 10.071, 25.316], [-2.527, 12.057, 27.176], [-2.521, 12.067, 22.891], [-4.521, 12.054, 24.073], [-2.528, 10.065, 24.065], [-4.572, 10.009, 20.896], [-4.52, 14.054, 25.316], [-2.524, 16.039, 27.176], [-2.532, 16.05, 22.891], [-4.512, 16.052, 24.072], [-2.517, 14.047, 24.07], [-4.509, 14.066, 20.955], [-0.539, 6.086, 25.316], [1.46, 8.076, 27.177], [1.463, 8.07, 22.89], [-0.534, 8.078, 24.064], [1.457, 6.085, 24.062], [-0.485, 6.155, 20.855], [-0.532, 10.065, 25.316], [1.463, 12.057, 27.177], [1.452, 12.058, 22.89], [-0.533, 12.059, 24.063], [1.454, 10.072, 24.072], [-0.601, 10.102, 20.884], [-0.533, 14.061, 25.316], [1.459, 16.042, 27.181], [1.458, 16.049, 22.882], [-0.533, 16.04, 24.067], [1.464, 14.051, 24.062], [-0.466, 13.988, 20.87], [-2.655, 7.967, 17.589], [-0.002, 6.631, 17.639], [2.661, 5.32, 17.622], [-3.992, 5.317, 17.631], [-1.328, 3.982, 17.596], [1.328, 2.656, 17.598], [-5.303, 2.652, 17.629], [-2.657, 1.325, 17.596], [0.002, -0.002, 17.598], [-5.983, 4.647, 17.757], [-3.309, 3.325, 17.747], [-0.666, 1.99, 17.698], [-3.306, 9.959, 17.725], [-0.664, 8.622, 17.734], [1.992, 7.313, 17.752], [-4.648, 7.32, 17.726], [-2.003, 5.977, 17.731], [0.669, 4.639, 17.752], [-3.32, 9.961, 15.577], [-0.664, 8.633, 15.577], [1.992, 7.305, 15.577], [-4.648, 7.305, 15.577], [-1.992, 5.977, 15.577], [0.664, 4.648, 15.577], [-5.977, 4.648, 15.577], [-3.32, 3.32, 15.577], [-0.664, 1.992, 15.577], [1.328, 2.656, 15.592], [-3.984, 5.313, 15.592], [-1.328, 3.984, 15.592], [0.0, 0.0, 15.592], [-5.313, 2.656, 15.592], [-2.656, 1.328, 15.592], [2.656, 5.313, 15.592], [-2.656, 7.969, 15.592], [0.0, 6.641, 15.592], [0.0, 0.0, 13.495], [-5.313, 2.656, 13.495], [-2.656, 1.328, 13.495], [2.656, 5.313, 13.495], [-2.656, 7.969, 13.495], [0.0, 6.641, 13.495], [1.328, 2.656, 13.495], [-3.984, 5.313, 13.495], [-1.328, 3.984, 13.495], [0.664, 4.648, 13.429], [-4.648, 7.305, 13.429], [-1.992, 5.977, 13.429], [-0.664, 1.992, 13.429], [-5.977, 4.648, 13.429], [-3.32, 3.32, 13.429], [1.992, 7.305, 13.429], [-3.32, 9.961, 13.429], [-0.664, 8.633, 13.429], [-0.664, 1.992, 11.289], [-5.977, 4.648, 11.289], [-3.32, 3.32, 11.289], [1.992, 7.305, 11.289], [-3.32, 9.961, 11.289], [-0.664, 8.633, 11.289], [0.664, 4.648, 11.289], [-4.648, 7.305, 11.289], [-1.992, 5.977, 11.289], [0.0, 6.641, 11.347], [2.656, 5.313, 11.347], [-2.656, 7.969, 11.347], [-1.328, 3.984, 11.347], [1.328, 2.656, 11.347], [-3.984, 5.313, 11.347], [-2.656, 1.328, 11.347], [0.0, 0.0, 11.347], [-5.313, 2.656, 11.347], [-1.328, 3.984, 9.209], [1.328, 2.656, 9.209], [-3.984, 5.313, 9.209], [-2.656, 1.328, 9.209], [0.0, 0.0, 9.209], [-5.313, 2.656, 9.209], [0.0, 6.641, 9.209], [2.656, 5.313, 9.209], [-2.656, 7.969, 9.209], [-0.664, 8.633, 9.186], [1.992, 7.305, 9.186], [-3.32, 9.961, 9.186], [-1.992, 5.977, 9.186], [0.664, 4.648, 9.186], [-4.648, 7.305, 9.186], [-3.32, 3.32, 9.186], [-0.664, 1.992, 9.186], [-5.977, 4.648, 9.186], [-1.992, 5.977, 7.193], [0.664, 4.648, 7.193], [-4.648, 7.305, 7.193], [-3.32, 3.32, 7.193], [-0.664, 1.992, 7.193], [-5.977, 4.648, 7.193], [-0.664, 8.633, 7.193], [1.992, 7.305, 7.193], [-3.32, 9.961, 7.193], [-5.313, 2.656, 7.0], [-2.656, 1.328, 7.0], [0.0, 0.0, 7.0], [-2.656, 7.969, 7.0], [0.0, 6.641, 7.0], [2.656, 5.313, 7.0], [-3.984, 5.313, 7.0], [-1.328, 3.984, 7.0], [1.328, 2.656, 7.0]]}, "structure_after_dft": {"cell_A": [[3.984, 7.969, 0.0], [-7.969, 3.984, 0.0], [0.0, 0.0, 34.181]], "symbols": ["Bi", "I", "Bi", "O", "O", "I", "Bi", "I", "Bi", "O", "O", "I", "Bi", "I", "Bi", "O", "O", "I", "Bi", "I", "Bi", "O", "O", "I", "Bi", "I", "Bi", "O", "O", "I", "Ti", "Ti", "Ti", "Ti", "Ti", "Ti", "Ti", "Ti", "Ti", "N", "N", "N", "N", "N", "N", "N", "N", "N", "Ti", "Ti", "Ti", "Ti", "Ti", "Ti", "Ti", "Ti", "Ti", "N", "N", "N", "N", "N", "N", "N", "N", "N", "Ti", "Ti", "Ti", "Ti", "Ti", "Ti", "Ti", "Ti", "Ti", "N", "N", "N", "N", "N", "N", "N", "N", "N", "Ti", "Ti", "Ti", "Ti", "Ti", "Ti", "Ti", "Ti", "Ti", "N", "N", "N", "N", "N", "N", "N", "N", "N", "Ti", "Ti", "Ti", "Ti", "Ti", "Ti", "Ti", "Ti", "Ti", "N", "N", "N", "N", "N", "N", "N", "N", "N", "Ti", "Ti", "Ti", "Ti", "Ti", "Ti", "Ti", "Ti", "Ti", "N", "N", "N", "N", "N", "N", "N", "N", "N"], "positions_A": [[-4.512, 10.068, 25.23], [-2.528, 12.059, 27.06], [-2.518, 12.064, 22.804], [-4.522, 12.053, 23.995], [-2.53, 10.064, 23.99], [-4.562, 10.029, 20.877], [-4.52, 14.05, 25.228], [-2.525, 16.042, 27.061], [-2.531, 16.05, 22.805], [-4.514, 16.052, 23.994], [-2.518, 14.048, 23.995], [-4.508, 14.064, 20.943], [-0.54, 6.08, 25.23], [1.459, 8.078, 27.062], [1.463, 8.064, 22.804], [-0.536, 8.078, 23.988], [1.456, 6.084, 23.989], [-0.499, 6.129, 20.859], [-0.531, 10.062, 25.23], [1.461, 12.059, 27.062], [1.45, 12.056, 22.804], [-0.534, 12.057, 23.99], [1.452, 10.07, 23.995], [-0.581, 10.093, 20.868], [-0.535, 14.058, 25.23], [1.458, 16.044, 27.067], [1.46, 16.046, 22.8], [-0.533, 16.039, 23.991], [1.463, 14.051, 23.989], [-0.492, 13.998, 20.869], [-2.656, 7.97, 17.568], [-0.004, 6.634, 17.603], [2.661, 5.32, 17.594], [-3.991, 5.319, 17.6], [-1.33, 3.983, 17.574], [1.326, 2.658, 17.576], [-5.304, 2.654, 17.598], [-2.657, 1.326, 17.574], [0.002, -0.001, 17.576], [-5.983, 4.648, 17.727], [-3.312, 3.323, 17.718], [-0.666, 1.99, 17.675], [-3.309, 9.96, 17.697], [-0.665, 8.625, 17.702], [1.991, 7.311, 17.723], [-4.65, 7.316, 17.698], [-2.001, 5.976, 17.703], [0.666, 4.641, 17.722], [-3.32, 9.961, 15.555], [-0.664, 8.633, 15.555], [1.992, 7.305, 15.555], [-4.648, 7.305, 15.555], [-1.992, 5.977, 15.555], [0.664, 4.648, 15.555], [-5.977, 4.648, 15.555], [-3.32, 3.32, 15.555], [-0.664, 1.992, 15.555], [1.328, 2.656, 15.591], [-3.984, 5.313, 15.591], [-1.328, 3.984, 15.591], [0.0, 0.0, 15.591], [-5.313, 2.656, 15.591], [-2.656, 1.328, 15.591], [2.656, 5.313, 15.591], [-2.656, 7.969, 15.591], [0.0, 6.641, 15.591], [0.0, 0.0, 13.488], [-5.313, 2.656, 13.488], [-2.656, 1.328, 13.488], [2.656, 5.313, 13.488], [-2.656, 7.969, 13.488], [0.0, 6.641, 13.488], [1.328, 2.656, 13.488], [-3.984, 5.313, 13.488], [-1.328, 3.984, 13.488], [0.664, 4.648, 13.44], [-4.648, 7.305, 13.44], [-1.992, 5.977, 13.44], [-0.664, 1.992, 13.44], [-5.977, 4.648, 13.44], [-3.32, 3.32, 13.44], [1.992, 7.305, 13.44], [-3.32, 9.961, 13.44], [-0.664, 8.633, 13.44], [-0.664, 1.992, 11.32], [-5.977, 4.648, 11.32], [-3.32, 3.32, 11.32], [1.992, 7.305, 11.32], [-3.32, 9.961, 11.32], [-0.664, 8.633, 11.32], [0.664, 4.648, 11.32], [-4.648, 7.305, 11.32], [-1.992, 5.977, 11.32], [0.0, 6.641, 11.373], [2.656, 5.313, 11.373], [-2.656, 7.969, 11.373], [-1.328, 3.984, 11.373], [1.328, 2.656, 11.373], [-3.984, 5.313, 11.373], [-2.656, 1.328, 11.373], [0.0, 0.0, 11.373], [-5.313, 2.656, 11.373], [-1.328, 3.984, 9.264], [1.328, 2.656, 9.264], [-3.984, 5.313, 9.264], [-2.656, 1.328, 9.264], [0.0, 0.0, 9.264], [-5.313, 2.656, 9.264], [0.0, 6.641, 9.264], [2.656, 5.313, 9.264], [-2.656, 7.969, 9.264], [-0.664, 8.633, 9.221], [1.992, 7.305, 9.221], [-3.32, 9.961, 9.221], [-1.992, 5.977, 9.221], [0.664, 4.648, 9.221], [-4.648, 7.305, 9.221], [-3.32, 3.32, 9.221], [-0.664, 1.992, 9.221], [-5.977, 4.648, 9.221], [-1.992, 5.977, 7.244], [0.664, 4.648, 7.244], [-4.648, 7.305, 7.244], [-3.32, 3.32, 7.244], [-0.664, 1.992, 7.244], [-5.977, 4.648, 7.244], [-0.664, 8.633, 7.244], [1.992, 7.305, 7.244], [-3.32, 9.961, 7.244], [-5.313, 2.656, 7.064], [-2.656, 1.328, 7.064], [0.0, 0.0, 7.064], [-2.656, 7.969, 7.064], [0.0, 6.641, 7.064], [2.656, 5.313, 7.064], [-3.984, 5.313, 7.064], [-1.328, 3.984, 7.064], [1.328, 2.656, 7.064]]}}], "notes_on_the_results": {"notes": ["in the slab's own method the sheet's conduction edge lies at −0.73 eV from the Fermi level, so with 0.1 eV of smearing electrons enter that band and hold the Fermi level there; the electron barrier uses HSE06's edge with its spin–orbit shift, which lies at −0.16 eV from that one", "a negative electron barrier means that there is none, and its size is overstated, by up to 0.16 eV, since in the slab's own method, which has no spin–orbit coupling, that band begins to fill so much later"]}, "run_times": ["starting structure from the learned potential PET-MAD, 2 runs (120 to 138 atoms): 56 to 60 s each on 16 vCPUs (AMD EPYC).", "r²SCAN+rVV10 relaxation in our DFT code, 2 runs (120 to 138 atoms): 290 to 541 s each on 60 vCPUs (Intel Xeon).", "r²SCAN+rVV10 single point in our DFT code, 2 runs (120 to 138 atoms): 139 to 225 s each on 60 vCPUs (AMD EPYC, Intel Xeon).", "r²SCAN+rVV10 single points on the whole and its two parts in our DFT code, 2 runs (120 to 138 atoms): 164 to 177 s each on 60 vCPUs (AMD EPYC, Intel Xeon).", "HSE06 run on the free sheet of BiOI for its spin–orbit shifts, without the coupling, started from r²SCAN, in our DFT code (6 atoms): 30 s on 16 vCPUs (Intel Xeon).", "HSE06 run on the free sheet of BiOI for its spin–orbit shifts, with the coupling, started from r²SCAN, in our DFT code (6 atoms): 369 s on 16 vCPUs (Intel Xeon)."]}